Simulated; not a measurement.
{"formula": "BaSr2MnS4", "space_group": "Cmcm", "property": "orbital make-up of the electronic states", "method": {"name": "r²SCAN+rVV10, with Löwdin's projections of the states", "program": "our DFT code", "known_error": "In our tests on 61 crystals, our DFT code and VASP agreed within 0.05 eV on a centre and 1 point on a share nine times in ten, but another choice of orbitals often changes a share by 10 to 60% of itself, and typically moves a centre by 0.1 eV, or by 0.3 for an early metal's d and 0.7 for a metal's p."}, "notes": ["Our DFT code projects the states on free atoms' orbitals, made orthogonal by Löwdin's method, and our own script averages over energy, so counts and shares are approximate.", "A shell's centre is the mean energy of the middle 80% of its filled states, over all its element's atoms, and its marks are the means around their 10% and 90% points. Its count includes its share of the bonds, so a formally empty shell has one too.", "Energies are from the valence-band top, and states are counted down to −12 eV, or −17 for Ba 5p and S 3p. A shell may have gaps between its marks, so its centre is a mean and needn't be a level. Weight in a distant band can pull a mark far out, and the centre too.", "The shares of the highest filled and the lowest empty state are means over any states that are degenerate with them. Those within 0.3 eV can differ, since a flatter band nearby can outweigh that state.", "The rest of the states lies in shells that aren't named, such as most elements' outer s, or in no orbital, as between the atoms. Most metals' empty p shells aren't projected on, so their neighbours' counts and shares take in part of that weight.", "The empty d shells of Ba and Sr are projected on for the shares, and not for the counts.", "The d shells of Ba and Sr are wide enough to take in part of the neighbours' states, so their weight in the filled states can be too high.", "These states are calculated without spin–orbit coupling, which would split Ba 5p.", "The remaining notes are on the crystal's structure and ground state.", "Without a U, the gap in r²SCAN+rVV10 of a compound with moments on an open d shell can be several times too narrow.", "r²SCAN+rVV10 can choose the wrong magnetic order, or give one to a crystal that really has none."], "values": {"filled_shells": {"Ba 5p": {"electrons_per_atom": 6.0, "centre_eV": -12.5, "lower_mark_eV": -13.1, "upper_mark_eV": -11.5}, "Mn 3d": {"electrons_per_atom": 5.4, "centre_eV": -2.36, "lower_mark_eV": -3.5, "upper_mark_eV": -0.5}, "S 3p": {"electrons_per_atom": 5.4, "centre_eV": -1.77, "lower_mark_eV": -3.4, "upper_mark_eV": -0.6}}, "shares_within_0.3_eV_of_the_valence_band_top_percent": {"S 3p": 63, "Mn 3d": 28, "Sr 4d": 5, "Ba 5d": 1, "the rest": 4}, "shares_within_0.3_eV_of_the_conduction_band_bottom_percent": {"Ba 5d": 40, "Mn 3d": 29, "Sr 4d": 17, "S 3p": 4, "the rest": 10}, "shares_of_the_highest_filled_state_percent": {"S 3p": 67, "Mn 3d": 27, "Sr 4d": 2, "the rest": 3}, "shares_of_the_lowest_empty_state_percent": {"Ba 5d": 45, "Sr 4d": 25, "Mn 3d": 19, "S 3p": 2, "the rest": 10}}, "structure": {"cell": {"a": 4.191, "b": 14.064, "c": 14.505}, "sites": [["Ba", "4c", 0, 0.1114, 0.25], ["Sr", "8f", 0, 0.3685, 0.0507], ["Mn", "4c", 0, 0.8414, 0.25], ["S", "4a", 0, 0, 0], ["S", "4c", 0, 0.4329, 0.25], ["S", "8f", 0, 0.2675, 0.6258]], "relaxed_in": "r²SCAN+rVV10", "starting_structure": "a calculated one from the Alexandria database"}, "ground_state": {"method": "r²SCAN+rVV10", "program": "our DFT code", "energy_above_hull_meV_per_atom": 41, "magnetic_order": "antiferromagnetic"}, "notes_on_the_results": {"notes": ["The highest energy at which Ba 5p holds most of the states is −12.22 eV, with no empty range between that and the next filled states."]}, "run_times": {"this_property": ["Our DFT code, r²SCAN+rVV10 single point with density of states, 2 runs (32 atoms, 36 k-points, 224-point k-mesh for the density of states, spin-polarised): 3.1 to 3.7 min each on 16 vCPUs (AMD EPYC).", "Of these, the runs added for the analysis of the shells (methods run: r²SCAN+rVV10) used 49 vCPU-minutes.", "Of these, the runs added for the analysis of the band edges (methods run: r²SCAN+rVV10) used 60 vCPU-minutes.", "A calculation may also rest on runs that weren't added for it."]}}